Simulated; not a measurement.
{"formula": "CoSb3", "space_group": "Im-3", "property": "electronic permittivity and Born charges", "method": {"name": "HSE06 perturbation theory, with the ions held, on the structure from r²SCAN", "program": "dft", "known_error": "In our tests of HSE06 on 19 crystals without moments, the electronic permittivity was typically 2% from the measured one, and at worst 35% too low."}, "notes": ["The structure's stability wasn't tested in HSE06.", "The values leave out spin–orbit coupling."], "caution": "Some of these results are doubtful; see the notes after them.", "values": {"electronic_permittivity": null, "refractive_index": null, "principal_refractive_indices": null, "birefringence": null, "reflectance_below_the_gap": null, "electronic_polarisability_Å3_per_formula_unit": null, "electronic_permittivity_tensor": null, "born_charges_e": null}, "structure": {"cell": {"a": 9.056}, "sites": [["Co", "8c", 0.25, 0.25, 0.25], ["Sb", "24g", 0, 0.1586, 0.334]], "relaxed_in": "r²SCAN", "starting_structure": "a measured one from the Crystallography Open Database"}, "measured": ["The measured electronic permittivity is 25.6 (quoted by Veithen and Ghosez, arXiv:cond-mat/0406418, 2004)."], "ground_state": {"method": "r²SCAN", "program": "dft", "energy_above_hull_meV_per_atom": 0, "magnetic_order": "none"}, "notes_on_the_results": {"notes": ["The numbers that follow are only as calculated, and are too unsure to count as results. The response to a field didn't converge with the k-points of our usual mesh, and no finer one was run. The DFT code puts the error of ε∞ at 2.3.", "Electronic permittivity ε∞, with the ions held: 22.73. Well below the gap and above the vibrations, the mean gives a refractive index of 4.768.", "Born charges in e, as means over directions: Co −5.23 (principal values −5.62, −5.62 and −4.43), Sb +1.74 (principal values +1.16, +1.47 and +2.60).", "Where the gap without exact exchange is narrow or closed, as it is here, HSE06's electronic permittivity can be far off.", "The remaining notes are on the crystal's structure and ground state.", "In r²SCAN, a gap as narrow as this crystal's is often half the real one, or less."]}, "run_times": {"this_property": ["HSE06 single point (16 atoms, 3×3×3 k-mesh): 20 s on 16 vCPUs (AMD EPYC).", "HSE06 DFPT permittivity and Born charges with their ground state (16 atoms, 3×3×3 k-mesh, 8×8×8 k-mesh for the field's response in a reduced basis, 2×2×2 k-mesh for the exact exchange in that response): 17 min on 32 vCPUs (AMD EPYC).", "Together these used 9.1 vCPU-hours."]}}